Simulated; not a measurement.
{"formula": "RbI2", "space_group": "I4/mmm", "property": "orbital make-up of the electronic states", "method": {"name": "r²SCAN+rVV10, with Löwdin's projections of the states", "program": "our DFT code", "known_error": "In our tests on 61 crystals, our DFT code and VASP agreed within 0.05 eV on a centre and 1 point on a share nine times in ten, but another choice of orbitals often changes a share by 10 to 60% of itself, and typically moves a centre by 0.1 eV, or by 0.3 for an early metal's d and 0.7 for a metal's p."}, "notes": ["Our DFT code projects the states on free atoms' orbitals, made orthogonal by Löwdin's method, and our own script averages over energy, so counts and shares are approximate.", "A shell's centre is the mean energy of the middle 80% of its filled states, over all its element's atoms, and its marks are the means around their 10% and 90% points. Its count includes its share of the bonds, so a formally empty shell has one too.", "Energies are from the valence-band top, and states are counted down to −17 eV. A shell may have gaps between its marks, so its centre is a mean and needn't be a level. Weight in a distant band can pull a mark far out, and the centre too.", "The shares of the highest filled and the lowest empty state are means over any states that are degenerate with them. Those within 0.3 eV can differ, since a flatter band nearby can outweigh that state.", "The rest of the states lies in shells that aren't named, such as most elements' outer s, or in no orbital, as between the atoms. Most metals' empty p shells aren't projected on, so their neighbours' counts and shares take in part of that weight.", "These states are calculated without spin–orbit coupling, which would split I 5p and Rb 4p.", "The remaining notes are on the crystal's structure and ground state.", "The gap of a halide in r²SCAN+rVV10 is typically 25 to 35% too narrow, by our tests.", "With spin–orbit coupling a gap in r²SCAN+rVV10 is usually too narrow, so it needn't be nearer the real one than the gap without."], "structure": {"cell": {"a": 4.835, "c": 24.19}, "sites": [["Rb", "4e", 0, 0, 0.145], ["I", "4e", 0, 0, 0.3051], ["I", "4e", 0, 0, 0.4403]], "relaxed_in": "r²SCAN+rVV10", "starting_structure": "a calculated one, made by putting other elements into a structure from the Materials Project or the Crystallography Open Database and relaxing it with the learned potential PET-OMat"}, "values": {"filled_shells": {"Rb 4p": {"electrons_per_atom": 6.0, "centre_eV": -10.14, "lower_mark_eV": -10.2, "upper_mark_eV": -10.0}, "I 5p": {"electrons_per_atom": 5.4, "centre_eV": -1.42, "lower_mark_eV": -3.3, "upper_mark_eV": -0.3}}, "shares_within_0.3_eV_of_the_valence_band_top_percent": {"I 5p": 97, "the rest": 3}, "shares_within_0.3_eV_of_the_conduction_band_bottom_percent": {"I 5p": 95, "the rest": 5}, "shares_of_the_highest_filled_state_percent": {"I 5p": 96, "the rest": 4}, "shares_of_the_lowest_empty_state_percent": {"I 5p": 89, "the rest": 11}}, "ground_state": {"method": "r²SCAN+rVV10", "program": "our DFT code", "energy_above_hull_meV_per_atom": 35, "magnetic_order": "none"}, "notes_on_the_results": {"notes": ["The highest energy at which Rb 4p holds most of the states is −9.94 eV, and the next band begins 5.75 eV above that."]}, "run_times": {"this_property": ["Our DFT code, r²SCAN+rVV10 single point with density of states (6 atoms, 6×6×6 k-mesh, 12×12×12 k-mesh for the density of states): 11 s on 16 vCPUs (AMD EPYC)."]}}